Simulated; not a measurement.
{"material": "Si₀.₃₇₅Ge₀.₆₂₅/Si₀.₈₇₅Sn₀.₁₂₅ on Si(001)", "family": "junctions of silicon, germanium and tin", "design": {"substrate": "Si", "face": "001", "first": "Si0.375Ge0.625", "second": "Si0.875Sn0.125"}, "junction": "Si₀.₃₇₅Ge₀.₆₂₅/Si₀.₈₇₅Sn₀.₁₂₅ on Si(001)", "substrate": "Si", "face": "001", "method": "VASP. Each layer is strained to the substrate's lattice and relaxed in r²SCAN+rVV10. Its band edges are HSE06's, plus the shift that spin–orbit coupling gives the valence edge in r²SCAN. A superlattice of the two, relaxed in r²SCAN, lines them up. An alloy's conduction edge is the centre of its lowest unfolded valley. Its valence edge comes from the centre of its cell's three top levels, split again by the standard three-band formula, with its parents' calculated splitting under this strain and the cell's own strength of spin–orbit coupling.", "check_against_measurements": {"summary": "Against 19 measured junctions on (001), the barrier for holes missed by 0.10 eV on average, which passed narrowly. Most were measured by only one laboratory each, 17 have pure silicon as one side, and only three differ in tin, by up to 10%. The four barriers for electrons all join silicon to alloys with at most 35% germanium, so those in germanium-rich or tin alloys are unchecked, as are junctions of germanium with its tin alloys, the (110) face and the gaps.", "properties": {"barrier for holes": {"bar": "met", "least_change_taken_as_resolved": "0.2 eV"}, "barrier for electrons": {"bar": "missed, with only four measured junctions against the six needed, though those were 0.05 eV off on average", "least_change_taken_as_resolved": "0.2 eV"}}}, "limits": "The atoms are at rest and the interfaces abrupt. Each layer is taken as coherent and uniform, whether or not it could be grown so. This method's gaps are mostly too small, by up to about 0.3 eV in cubic III–V compounds, 0.5 in cubic II–VI ones and 0.9 in ZnO, so it can close a narrow gap that is really open. Against the centre of the top levels in cells of 256 atoms, in r²SCAN without spin–orbit coupling, an alloy's valence edge was mostly within 0.04 eV, but up to 0.12 too low in alloys of very unlike anions, whose highest, partly localised level lay up to 0.18 above it. The small cell also mixes the valleys, so the conduction edge can lie 0.3 eV above the cell's lowest level, and is then uncertain by about 0.1.", "definition": "A barrier is the step in energy that a carrier meets in passing from the first layer into the second, as the mean of the superlattice's two interfaces. For electrons it is the second layer's conduction edge less the first's, and for holes the first layer's valence edge less the second's.", "barriers_eV": {"HSE06": {"electrons": -0.258, "holes": 0.161}, "HSE06 with spin–orbit coupling": {"electrons": -0.258, "holes": 0.165}}, "alignment_as_calculated": "of type II, with electrons in the second layer and holes in the first, whose edges lie 0.43 eV apart, though its smaller barrier is near enough to zero for the method's error to change the type", "first_layer": {"material": "Si0.375Ge0.625", "cell": "one special quasirandom structure of 32 atoms", "unstrained_a_by_Vegards_law_A": 5.568, "mean_strain_in_plane_percent": -2.44, "strain_along_growth_axis_percent": 1.58, "mean_tensile_stress_in_plane_GPa": -4.0, "mean_bond_lengths_A": {"Ge–Ge": 2.414, "Si–Ge": 2.374, "Si–Si": 2.342}, "band_gap_eV": {"HSE06": 0.762, "HSE06 with spin–orbit coupling": 0.693}, "HSE06_valleys_above_conduction_edge_eV": {"Δ": [0.0, 0.0, 0.35], "X": [0.14, 0.14, 0.43], "L": [0.5, 0.47, 0.49, 0.51], "Γ": [1.54]}, "splitting_of_top_two_valence_bands_from_its_parents_under_this_strain_eV": 0.109, "small_cells_own_highest_level_above_the_valence_edge_eV": 0.002, "structure_before_relaxing": {"cell_A": [[7.682, 0.0, 0.0], [0.0, 7.682, 0.0], [0.0, 0.0, 11.398]], "symbols": ["Si", "Ge", "Ge", "Ge", "Ge", "Ge", "Si", "Ge", "Si", "Ge", "Si", "Ge", "Ge", "Ge", "Ge", "Ge", "Si", "Si", "Si", "Ge", "Ge", "Ge", "Ge", "Si", "Si", "Ge", "Ge", "Si", "Ge", "Si", "Ge", "Si"], "positions_A": [[0.0, 0.0, 0.712], [1.92, 0.0, 2.137], [1.92, 1.92, 3.562], [0.0, 1.92, 4.987], [0.0, 0.0, 6.411], [1.92, 0.0, 7.836], [1.92, 1.92, 9.261], [0.0, 1.92, 10.686], [0.0, 3.841, 0.712], [1.92, 3.841, 2.137], [1.92, 5.762, 3.562], [0.0, 5.762, 4.987], [0.0, 3.841, 6.411], [1.92, 3.841, 7.836], [1.92, 5.762, 9.261], [0.0, 5.762, 10.686], [3.841, 0.0, 0.712], [5.762, 0.0, 2.137], [5.762, 1.92, 3.562], [3.841, 1.92, 4.987], [3.841, 0.0, 6.411], [5.762, 0.0, 7.836], [5.762, 1.92, 9.261], [3.841, 1.92, 10.686], [3.841, 3.841, 0.712], [5.762, 3.841, 2.137], [5.762, 5.762, 3.562], [3.841, 5.762, 4.987], [3.841, 3.841, 6.411], [5.762, 3.841, 7.836], [5.762, 5.762, 9.261], [3.841, 5.762, 10.686]]}, "structure_after_relaxing": {"cell_A": [[7.682, 0.0, 0.0], [0.0, 7.682, 0.0], [0.0, 0.0, 11.312]], "symbols": ["Si", "Ge", "Ge", "Ge", "Ge", "Ge", "Si", "Ge", "Si", "Ge", "Si", "Ge", "Ge", "Ge", "Ge", "Ge", "Si", "Si", "Si", "Ge", "Ge", "Ge", "Ge", "Si", "Si", "Ge", "Ge", "Si", "Ge", "Si", "Ge", "Si"], "positions_A": [[-0.025, 0.002, 0.735], [1.931, -0.03, 2.095], [1.924, 1.925, 3.511], [-0.035, 1.922, 4.915], [0.006, 0.003, 6.367], [1.933, 0.028, 7.812], [1.95, 1.917, 9.237], [0.021, 1.92, 10.632], [0.003, 3.841, 0.717], [1.932, 3.872, 2.091], [1.949, 5.756, 3.531], [0.024, 5.759, 4.922], [-0.025, 3.837, 6.387], [1.932, 3.815, 7.813], [1.946, 5.766, 9.243], [-0.013, 5.763, 10.656], [3.866, 0.004, 0.688], [5.75, 0.023, 2.09], [5.756, 1.897, 3.484], [3.874, 1.922, 4.916], [3.835, -0.024, 6.333], [5.75, -0.008, 7.786], [5.731, 1.946, 9.206], [3.822, 1.92, 10.631], [3.839, 3.838, 0.671], [5.751, 3.815, 2.087], [5.733, 5.786, 3.507], [3.82, 5.758, 4.921], [3.866, 3.864, 6.354], [5.75, 3.848, 7.788], [5.735, 5.735, 9.213], [3.853, 5.763, 10.652]]}}, "second_layer": {"material": "Si0.875Sn0.125", "cell": "one special quasirandom structure of 32 atoms", "unstrained_a_by_Vegards_law_A": 5.569, "mean_strain_in_plane_percent": -2.46, "strain_along_growth_axis_percent": 1.78, "mean_tensile_stress_in_plane_GPa": -4.2, "mean_bond_lengths_A": {"Si–Si": 2.349, "Si–Sn": 2.513, "Sn–Sn": 2.675}, "band_gap_eV": {"HSE06": 0.666, "HSE06 with spin–orbit coupling": 0.6}, "HSE06_valleys_above_conduction_edge_eV": {"Δ": [0.0, 0.0, 0.3], "X": [0.06, 0.08, 0.33], "L": [0.98, 0.96, 0.97, 0.95], "Γ": [1.91]}, "splitting_of_top_two_valence_bands_from_its_parents_under_this_strain_eV": 0.103, "small_cells_own_highest_level_above_the_valence_edge_eV": 0.074, "structure_before_relaxing": {"cell_A": [[7.682, 0.0, 0.0], [0.0, 7.682, 0.0], [0.0, 0.0, 11.402]], "symbols": ["Si", "Si", "Si", "Si", "Si", "Si", "Si", "Si", "Si", "Si", "Si", "Si", "Si", "Si", "Si", "Si", "Si", "Si", "Si", "Sn", "Si", "Sn", "Si", "Sn", "Si", "Si", "Si", "Si", "Si", "Si", "Sn", "Si"], "positions_A": [[0.0, 0.0, 0.713], [1.92, 0.0, 2.138], [1.92, 1.92, 3.563], [0.0, 1.92, 4.988], [0.0, 0.0, 6.414], [1.92, 0.0, 7.839], [1.92, 1.92, 9.264], [0.0, 1.92, 10.689], [0.0, 3.841, 0.713], [1.92, 3.841, 2.138], [1.92, 5.762, 3.563], [0.0, 5.762, 4.988], [0.0, 3.841, 6.414], [1.92, 3.841, 7.839], [1.92, 5.762, 9.264], [0.0, 5.762, 10.689], [3.841, 0.0, 0.713], [5.762, 0.0, 2.138], [5.762, 1.92, 3.563], [3.841, 1.92, 4.988], [3.841, 0.0, 6.414], [5.762, 0.0, 7.839], [5.762, 1.92, 9.264], [3.841, 1.92, 10.689], [3.841, 3.841, 0.713], [5.762, 3.841, 2.138], [5.762, 5.762, 3.563], [3.841, 5.762, 4.988], [3.841, 3.841, 6.414], [5.762, 3.841, 7.839], [5.762, 5.762, 9.264], [3.841, 5.762, 10.689]]}, "structure_after_relaxing": {"cell_A": [[7.682, 0.0, 0.0], [0.0, 7.682, 0.0], [0.0, 0.0, 11.337]], "symbols": ["Si", "Si", "Si", "Si", "Si", "Si", "Si", "Si", "Si", "Si", "Si", "Si", "Si", "Si", "Si", "Si", "Si", "Si", "Si", "Sn", "Si", "Sn", "Si", "Sn", "Si", "Si", "Si", "Si", "Si", "Si", "Sn", "Si"], "positions_A": [[0.022, 0.008, 0.709], [1.881, -0.017, 2.157], [1.805, 1.936, 3.423], [0.037, 1.94, 4.902], [0.134, -0.009, 6.211], [1.866, -0.045, 7.789], [1.812, 1.916, 9.1], [0.033, 1.945, 10.637], [0.04, 3.846, 0.728], [1.882, 3.853, 2.15], [1.901, 5.735, 3.541], [0.022, 5.739, 4.922], [0.03, 3.849, 6.32], [1.886, 3.876, 7.799], [1.89, 5.758, 9.248], [0.132, 5.757, 10.758], [3.821, -0.079, 0.844], [5.802, -0.039, 2.128], [5.877, 1.918, 3.444], [3.81, 1.935, 4.911], [3.69, -0.117, 6.35], [5.795, 0.062, 7.685], [5.891, 2.046, 9.193], [3.829, 1.938, 10.638], [3.808, 3.926, 0.863], [5.803, 3.876, 2.128], [5.782, 5.758, 3.57], [3.819, 5.726, 4.937], [3.827, 3.931, 6.459], [5.81, 3.798, 7.696], [5.758, 5.665, 9.367], [3.687, 5.753, 10.778]]}}, "superlattice_before_relaxing": {"cell_A": [[7.682, 0.0, 0.0], [0.0, 7.682, 0.0], [0.0, 0.0, 33.973]], "symbols": ["Si", "Ge", "Ge", "Ge", "Ge", "Ge", "Si", "Ge", "Si", "Ge", "Si", "Ge", "Ge", "Ge", "Ge", "Ge", "Si", "Si", "Si", "Ge", "Ge", "Ge", "Ge", "Si", "Si", "Ge", "Ge", "Si", "Ge", "Si", "Ge", "Si", "Si", "Ge", "Ge", "Ge", "Si", "Ge", "Si", "Ge", "Si", "Si", "Si", "Ge", "Si", "Ge", "Ge", "Si", "Si", "Si", "Si", "Si", "Si", "Si", "Si", "Si", "Si", "Si", "Si", "Si", "Si", "Si", "Si", "Si", "Si", "Si", "Si", "Sn", "Si", "Sn", "Si", "Sn", "Si", "Si", "Si", "Si", "Si", "Si", "Sn", "Si", "Si", "Si", "Si", "Si", "Si", "Si", "Si", "Si", "Si", "Si", "Si", "Sn", "Si", "Si", "Si", "Si"], "positions_A": [[7.657, 0.002, 0.735], [1.931, 7.652, 2.095], [1.924, 1.925, 3.511], [7.647, 1.922, 4.915], [0.006, 0.003, 6.367], [1.933, 0.028, 7.812], [1.95, 1.917, 9.237], [0.021, 1.92, 10.632], [0.003, 3.841, 0.717], [1.932, 3.872, 2.091], [1.949, 5.756, 3.531], [0.024, 5.759, 4.922], [7.657, 3.837, 6.387], [1.932, 3.815, 7.813], [1.946, 5.766, 9.243], [7.669, 5.763, 10.656], [3.866, 0.004, 0.688], [5.75, 0.023, 2.09], [5.756, 1.897, 3.484], [3.874, 1.922, 4.916], [3.835, 7.658, 6.333], [5.75, 7.674, 7.786], [5.731, 1.946, 9.206], [3.822, 1.92, 10.631], [3.839, 3.838, 0.671], [5.751, 3.815, 2.087], [5.733, 5.786, 3.507], [3.82, 5.758, 4.921], [3.866, 3.864, 6.354], [5.75, 3.848, 7.788], [5.735, 5.735, 9.213], [3.853, 5.763, 10.652], [7.657, 0.002, 12.047], [1.931, 7.652, 13.407], [1.924, 1.925, 14.823], [7.647, 1.922, 16.227], [0.003, 3.841, 12.029], [1.932, 3.872, 13.403], [1.949, 5.756, 14.843], [0.024, 5.759, 16.234], [3.866, 0.004, 12.0], [5.75, 0.023, 13.402], [5.756, 1.897, 14.796], [3.874, 1.922, 16.228], [3.839, 3.838, 11.983], [5.751, 3.815, 13.399], [5.733, 5.786, 14.819], [3.82, 5.758, 16.233], [0.022, 0.008, 17.677], [1.881, 7.665, 19.125], [1.805, 1.936, 20.391], [0.037, 1.94, 21.87], [0.134, 7.673, 23.179], [1.866, 7.637, 24.757], [1.812, 1.916, 26.068], [0.033, 1.945, 27.605], [0.04, 3.846, 17.696], [1.882, 3.853, 19.118], [1.901, 5.735, 20.509], [0.022, 5.739, 21.89], [0.03, 3.849, 23.288], [1.886, 3.876, 24.767], [1.89, 5.758, 26.216], [0.132, 5.757, 27.726], [3.821, 7.603, 17.812], [5.802, 7.643, 19.096], [5.877, 1.918, 20.412], [3.81, 1.935, 21.879], [3.69, 7.565, 23.318], [5.795, 0.062, 24.653], [5.891, 2.046, 26.161], [3.829, 1.938, 27.606], [3.808, 3.926, 17.831], [5.803, 3.876, 19.096], [5.782, 5.758, 20.538], [3.819, 5.726, 21.905], [3.827, 3.931, 23.427], [5.81, 3.798, 24.664], [5.758, 5.665, 26.335], [3.687, 5.753, 27.746], [0.022, 0.008, 29.013], [1.881, 7.665, 30.462], [1.805, 1.936, 31.728], [0.037, 1.94, 33.207], [0.04, 3.846, 29.032], [1.882, 3.853, 30.455], [1.901, 5.735, 31.845], [0.022, 5.739, 33.227], [3.821, 7.603, 29.149], [5.802, 7.643, 30.433], [5.877, 1.918, 31.749], [3.81, 1.935, 33.216], [3.808, 3.926, 29.168], [5.803, 3.876, 30.432], [5.782, 5.758, 31.875], [3.819, 5.726, 33.241]]}, "superlattice_after_relaxing": {"cell_A": [[7.682, 0.0, 0.0], [0.0, 7.682, 0.0], [0.0, 0.0, 33.973]], "symbols": ["Si", "Ge", "Ge", "Ge", "Ge", "Ge", "Si", "Ge", "Si", "Ge", "Si", "Ge", "Ge", "Ge", "Ge", "Ge", "Si", "Si", "Si", "Ge", "Ge", "Ge", "Ge", "Si", "Si", "Ge", "Ge", "Si", "Ge", "Si", "Ge", "Si", "Si", "Ge", "Ge", "Ge", "Si", "Ge", "Si", "Ge", "Si", "Si", "Si", "Ge", "Si", "Ge", "Ge", "Si", "Si", "Si", "Si", "Si", "Si", "Si", "Si", "Si", "Si", "Si", "Si", "Si", "Si", "Si", "Si", "Si", "Si", "Si", "Si", "Sn", "Si", "Sn", "Si", "Sn", "Si", "Si", "Si", "Si", "Si", "Si", "Sn", "Si", "Si", "Si", "Si", "Si", "Si", "Si", "Si", "Si", "Si", "Si", "Si", "Sn", "Si", "Si", "Si", "Si"], "positions_A": [[7.642, -0.001, 0.654], [1.899, 7.631, 2.073], [1.922, 1.931, 3.468], [7.648, 1.925, 4.898], [0.008, 0.021, 6.388], [1.939, 0.034, 7.833], [1.954, 1.918, 9.269], [0.023, 1.921, 10.67], [-0.014, 3.849, 0.614], [1.898, 3.897, 2.051], [1.912, 5.754, 3.538], [0.032, 5.757, 4.977], [7.658, 3.82, 6.412], [1.938, 3.808, 7.834], [1.948, 5.764, 9.269], [7.671, 5.759, 10.695], [3.876, -0.123, 0.743], [5.778, -0.009, 2.091], [5.758, 1.902, 3.448], [3.874, 1.925, 4.892], [3.833, 7.66, 6.327], [5.744, 7.678, 7.804], [5.727, 1.947, 9.238], [3.82, 1.921, 10.667], [3.849, 3.97, 0.7], [5.778, 3.852, 2.073], [5.772, 5.786, 3.542], [3.815, 5.757, 4.906], [3.864, 3.863, 6.352], [5.743, 3.843, 7.807], [5.733, 5.733, 9.24], [3.853, 5.759, 10.691], [7.66, 0.002, 12.091], [1.938, 7.654, 13.456], [1.926, 1.913, 14.906], [7.642, 1.903, 16.327], [0.007, 3.837, 12.085], [1.939, 3.864, 13.472], [1.964, 5.764, 14.901], [0.007, 5.767, 16.245], [3.865, 0.008, 12.036], [5.745, 0.03, 13.442], [5.757, 1.884, 14.869], [3.883, 1.904, 16.33], [3.837, 3.831, 12.03], [5.746, 3.801, 13.454], [5.715, 5.791, 14.847], [3.836, 5.768, 16.316], [-0.006, -0.05, 17.708], [1.909, 7.641, 19.066], [1.811, 1.948, 20.297], [0.061, 1.942, 21.823], [0.148, 7.667, 23.133], [1.864, 7.636, 24.733], [1.81, 1.917, 26.043], [0.041, 1.954, 27.587], [-0.026, 3.877, 17.672], [1.907, 3.869, 18.991], [1.935, 5.716, 20.45], [0.035, 5.73, 21.829], [0.039, 3.85, 23.249], [1.884, 3.876, 24.744], [1.891, 5.757, 26.193], [0.142, 5.752, 27.714], [3.853, 7.648, 17.731], [5.78, 7.641, 19.1], [5.878, 1.915, 20.406], [3.791, 1.938, 21.84], [3.685, 7.571, 23.292], [5.803, 0.063, 24.621], [5.894, 2.049, 26.142], [3.823, 1.947, 27.589], [3.87, 3.864, 17.697], [5.779, 3.867, 19.092], [5.755, 5.751, 20.525], [3.812, 5.717, 21.898], [3.825, 3.921, 23.409], [5.816, 3.797, 24.636], [5.758, 5.662, 26.32], [3.678, 5.748, 27.737], [0.027, 0.015, 28.987], [1.873, 7.681, 30.454], [1.799, 1.905, 31.796], [-0.028, 1.913, 33.228], [0.06, 3.846, 29.036], [1.874, 3.853, 30.523], [1.888, 5.787, 31.879], [-0.02, 5.777, 33.25], [3.811, 7.608, 29.13], [5.804, 7.65, 30.391], [5.875, 1.923, 31.701], [3.862, 1.911, 33.23], [3.782, 3.927, 29.178], [5.804, 3.883, 30.4], [5.793, 5.77, 31.828], [3.858, 5.779, 33.208]]}, "run_times": ["r²SCAN+rVV10 relaxation of a strained layer in VASP, 2 runs (32 atoms): 1,501 to 1,713 s each on 16 vCPUs (AMD EPYC).", "r²SCAN and HSE06 levels of a strained layer in VASP, 2 runs (32 atoms): 790 to 2,712 s each on 16 vCPUs (AMD EPYC).", "r²SCAN levels of a strained layer, without and with spin–orbit coupling, in VASP, 2 runs (32 atoms): 375 to 920 s each on 16 vCPUs (AMD EPYC).", "r²SCAN relaxation of the superlattice in VASP (96 atoms): 842 s on 60 vCPUs (AMD EPYC)."]}